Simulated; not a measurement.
{"formula": "MgBi2", "space_group": "Cmcm", "property": "electric field gradients and quadrupole couplings", "method": {"name": "r²SCAN+rVV10", "program": "dft", "known_error": "In our tests on 74 crystals, 83 quadrupole couplings of various elements lay typically 10% from the measured ones, and within 25% four times in five, though small ones can be far off."}, "notes": ["The gradients are for atoms at rest. Vzz is the tensor's principal value of largest size. A coupling is the size of eQVzz/h, for the isotope's tabulated quadrupole moment Q (Stone, IAEA, INDC(NDS)-0833, 2021, and for Bi arXiv:2503.19488). A site's number counts its element's sites in the structure's order. The gradients are calculated with harder PAW data than usual, which can change the gradients at elements other than Bi by about a tenth.", "Spin–orbit coupling is left out, which can move the gradients at and beside Bi. In our tests it moved some heavy elements' by next to nothing, and Bi's in Bi₂Se₃ by over half."], "caution": "Some of these results are doubtful; see the notes after them.", "values": {"sites": {"Mg": {"Vzz_1e21_V_per_m2": -0.59, "asymmetry": 0.9, "isotope": "25Mg", "quadrupole_coupling_size_MHz": 2.83, "highest_NQR_line_MHz": 0.759}, "Bi1": {"Vzz_1e21_V_per_m2": -21.2, "asymmetry": 0.55, "Vzz_axis": "along b", "isotope": "209Bi", "quadrupole_coupling_size_MHz": 216, "highest_NQR_line_MHz": 35.1}, "Bi2": {"Vzz_1e21_V_per_m2": 56.9, "asymmetry": 0.1, "Vzz_axis": "along a", "isotope": "209Bi", "quadrupole_coupling_size_MHz": 581, "highest_NQR_line_MHz": 96.7}}}, "structure": {"cell": {"a": 3.357, "b": 18.075, "c": 5.593}, "sites": [["Mg", "4c", 0, 0.2073, 0.25], ["Bi", "4c", 0, 0.5463, 0.25], ["Bi", "4c", 0, 0.8496, 0.25]], "relaxed_in": "r²SCAN+rVV10", "starting_structure": "a calculated one from the Materials Project"}, "ground_state": {"method": "r²SCAN+rVV10", "program": "dft", "energy_above_hull_meV_per_atom": 153, "magnetic_order": "none"}, "notes_on_the_results": {"notes": ["By Löwdin's projections, Bi1's p orbital along the axis of Vzz holds 1.20 electrons, and the two across it 1.00 each on average; Bi2's p orbital along the axis of Vzz holds 1.05 electrons, and the two across it 1.42 each on average. These counts move charge from anions to cations, so they compare only between sites with like neighbours, and to about 0.03 electron. In our tests such counts followed large changes of a gradient, but not always those of about 10%.", "At Mg, a coarser mesh of k-points may change the gradient by up to a quarter, or by 0.04 × 10²¹ V/m² where it is small.", "Where the asymmetry is near 1, Vzz's sign and axis say little.", "The remaining notes are on the crystal's structure and ground state.", "The crystal's strongest bonds, judged by their lengths, formed layers before its relaxation, and now form a three-dimensional network.", "Another structure of this formula, one from the Materials Project in space group C2/m, lies 42 meV per atom below the crystal."]}, "run_times": {"this_property": ["r²SCAN+rVV10 single point with electric field gradients, 2 runs (6 atoms, 800 eV cutoff): 37 s (1,120 k-points) and 64 s (2,560 k-points) on 16 vCPUs (Intel Xeon).", "r²SCAN+rVV10 single point (6 atoms, 560 k-points): 34 s on 4 vCPUs (Intel Xeon).", "Together these used 29 vCPU-minutes."]}}